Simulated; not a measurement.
{"formula": "MgCd3Te4", "space_group": "P-43m", "property": "electric field gradients and quadrupole couplings", "method": {"name": "r²SCAN+rVV10", "program": "dft", "known_error": "In our tests on 74 crystals, 83 quadrupole couplings of various elements lay typically 10% from the measured ones, and within 25% four times in five, though small ones can be far off."}, "notes": ["The gradients are for atoms at rest. Vzz is the tensor's principal value of largest size.", "Spin–orbit coupling is left out, which can move the gradients at and beside Te. In our tests it moved some heavy elements' by next to nothing, and Bi's in Bi₂Se₃ by over half.", "The remaining notes are on the crystal's structure and ground state.", "The gap in r²SCAN+rVV10 is typically 20 to 30% too narrow, by our tests.", "With spin–orbit coupling a gap in r²SCAN+rVV10 is usually too narrow, so it needn't be nearer the real one than the gap without."], "structure": {"cell": {"a": 6.496}, "sites": [["Mg", "1a", 0, 0, 0], ["Cd", "3c", 0, 0.5, 0.5], ["Te", "4e", 0.2472, 0.2472, 0.2472]], "relaxed_in": "r²SCAN+rVV10", "starting_structure": "a calculated one from the Alexandria database"}, "values": {"sites": {"Mg": {"Vzz_1e21_V_per_m2": 0.0}, "Cd": {"Vzz_1e21_V_per_m2": 0.51, "asymmetry": 0.0, "Vzz_axis": "along ⟨100⟩"}, "Te": {"Vzz_1e21_V_per_m2": -9.21, "asymmetry": 0.0}}}, "ground_state": {"method": "r²SCAN+rVV10", "program": "dft", "energy_above_hull_meV_per_atom": 2, "magnetic_order": "none"}, "notes_on_the_results": {"notes": ["Among the atoms of Cd, Vzz lies along 3 different directions."]}, "run_times": {"this_property": ["r²SCAN+rVV10 single point with electric field gradients (8 atoms, 128 k-points): 11 s on 4 vCPUs (AMD EPYC)."]}}